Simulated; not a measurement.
{"step": "CH3OH* → CH3* + OH*", "covered_by": "(EtCp)*, 4 in the cell, or 2.3 a nm²", "abbreviations": {"EtCp": "ethylcyclopentadienyl, C7H9"}, "face": "Mo(110)", "about": "Part of a network of reactions for the thermal atomic layer deposition of Mo on itself. The slab was cut from the crystal at rev-vdW-DF2's lattice (a = 3.149 Å), and is 6.7 Å thick, with its lowest 50% of atoms held. In rev-vdW-DF2's tests of this slab with Cl, CO and an adatom, a finer k-mesh than the energies' moved an energy of adsorption by up to 0.03 eV (1.5%), a wider cell (where the site was the same) by 0.02 eV (0.8%), and more held layers by 0.02 eV (0.9%), where the percentages are of those energies' mean size. ", "method": "Plane-wave PAW DFT in our DFT code. rev-vdW-DF2 made the structures and vibrations, from starts that learned potentials proposed, and r²SCAN+rVV10, optB88-vdW and RPBE are single points on those structures. optB88-vdW is close kin to rev-vdW-DF2, so their agreement shows little. RPBE has no dispersion, so it binds large fragments too weakly, to the slab and to each other. A star marks what is adsorbed. Energies are electronic, with no zero-point energy unless they say so. PET-MAD ran with D3 dispersion. The slab is Mo100, with its lowest 50 atoms held, in a cell of 1.75 nm² by 25 Å, with a dipole correction. Its k-mesh is 2×2 shifted for structures and 3×3 for energies, which are extrapolated from a Gaussian smearing of 0.2 eV. Each energy had a search for lower electronic states. rev-vdW-DF2's also tested for a magnet, and the other methods have spin only where it found one. In a bond or a structure the slab's atoms are marked (s) and the layer's (l), and z is from the slab's highest atom under the layer alone. Atoms count as bonded within 1.22 times the sum of their covalent radii plus 0.1 Å, and hollows of different stacking aren't told apart. Wavenumbers are with the slab held still, so by the reduced mass the stretch of a bond to one of its atoms is too low, by up to about half where that atom is much the lighter. The layer is held still too, so the stretch of a heavy atom's bond to one of its light atoms can be several times too low. The layer's copies are spectators, and whatever the equation names is added to them. Every structure has that same count, which stay whole on the slab but are arranged anew, and its energy is taken against the layer alone, as its own search arranged it, which needn't be the lowest way. What is added can squeeze the spectators into the rest of a small cell, which can cost more than on a wide face at this coverage. Only a metal atom that is added, bare or in a complex, may bond to spectators, and not if one of its ligands is their like. Any other bond to one counts as another species, and so as another step. Whether such a layer would form, or last at a process's temperature, isn't tested here. Each reactant and product is at its lowest found, in a cell of its own with the whole layer.", "the_layer_alone_in_rev-vdW-DF2": {"copies_by_their_bonds": {"C to 1 Mo; C to 2 Mo (×4)": 3, "C to 1 Mo (×2); C to 2 Mo; C to 3 Mo (×2)": 1}}, "search": "The learned potential PET-MAD began 18 scans and 40 guesses with the bonds half made, tried tops in 112 further arrangements of the spectators, and refined the lowest. DFT tried 3 of its lowest paths, and a lower one may exist. Moves between sites, of the spectators too, are taken to be faster than the step.", "known_errors": ["Against 15 barriers of small molecules on Ru, Rh, Ir and NiAl, derived from measurements (three are those of functionals that match molecular beams, one of them RPBE), the mean absolute error was 0.41 eV (46% of the mean size) in rev-vdW-DF2, 0.50 (55%) in r²SCAN+rVV10, 0.35 (39%) in optB88-vdW and 0.16 (18%) in RPBE. On average rev-vdW-DF2 put the 7 from the gas 0.56 eV (77%) too low, the 5 splittings on the surface 0.29 eV (31%) too low and the 3 recombinations 0.28 eV (22%) too high. In rev-vdW-DF2, 29 differences between them of over 0.2 eV (0.87 on average) were 58% off, and 86% had the right sign. So rev-vdW-DF2 missed our pass mark (0.2 eV and 25%, with differences under 50% off and 85% right in sign). RPBE met it. Trends between faces are barely tested. No measured case had a halogen, a precursor or a large ligand, or was on Mo or a silicide.", "That check is of clean faces. Among spectators only two values were checked, water's binding among O on Ru and CO's barrier to burning among O on Rh (with 0.44 of a layer, against the measured 0.5), and the mean absolute error was 0.18 eV (20% of the mean size) in rev-vdW-DF2, 0.33 (37%) in r²SCAN+rVV10, 0.18 (21%) in optB88-vdW and 0.27 (30%) in RPBE. These are too few for a pass.", "A lower arrangement may exist. A fragment that is no step's reactant has seldom had such a start.", "Of 161 random states and tops on covered faces, a search twice as long from another seed found one lower by over 0.1 eV for 29 (18%), by 1.12 eV at most, and only a higher one for 25. It found one for 1 of the 2 that had none.", "In 14 random cases with no spin in the narrower cells, VASP's r²SCAN+rVV10 gave the saddles' heights over their two ends within 0.008 eV of this program's on average (1.0% of their mean size), and 0.04 eV at worst."], "outcome": "The top is a saddle that was converged on DFT's forces, with a negative curvature along its mode. DFT relaxations from its two sides gave the structures before and after it. Those could stop at 0.05 eV/Å, so either may be a shelf and no true minimum.", "top_above_the_reactants_eV": {"covered": {"rev-vdW-DF2": 1.12, "r²SCAN+rVV10": 1.03, "optB88-vdW": 1.03, "RPBE": 1.5, "range": "0.47 eV, 40% of their mean size (0.09 eV without RPBE)"}, "clean": {"rev-vdW-DF2": 1.03, "r²SCAN+rVV10": 1.15, "optB88-vdW": 1.02, "RPBE": 1.25}}, "top_above_the_free_molecule_eV": {"covered": {"rev-vdW-DF2": 0.64, "r²SCAN+rVV10": 0.49, "optB88-vdW": 0.47, "RPBE": 1.62, "range": "1.15 eV, 143% of their mean size (0.17 eV without RPBE)", "signs": "agree"}, "clean": {"rev-vdW-DF2": 0.19, "r²SCAN+rVV10": 0.19, "optB88-vdW": 0.15, "RPBE": 0.98}}, "top_above_the_products_eV": {"covered": {"rev-vdW-DF2": 3.04, "r²SCAN+rVV10": 3.28, "optB88-vdW": 2.85, "RPBE": 2.42, "range": "0.86 eV, 30% of their mean size (0.43 eV without RPBE)"}, "clean": {"rev-vdW-DF2": 2.99, "r²SCAN+rVV10": 3.33, "optB88-vdW": 2.93, "RPBE": 2.82}}, "reaction_energy_eV": {"covered": {"rev-vdW-DF2": -1.92, "r²SCAN+rVV10": -2.25, "optB88-vdW": -1.82, "RPBE": -0.93, "range": "1.32 eV, 76% of their mean size (0.43 eV without RPBE)", "signs": "agree"}, "clean": {"rev-vdW-DF2": -1.97, "r²SCAN+rVV10": -2.18, "optB88-vdW": -1.91, "RPBE": -1.57}}, "rise_of_the_top_from_the_clean_face_eV": {"rev-vdW-DF2": 0.45, "r²SCAN+rVV10": 0.31, "optB88-vdW": 0.32, "RPBE": 0.64, "range": "0.33 eV, 77% of their mean size (0.14 eV without RPBE)", "signs": "agree"}, "rates": {"about": "By transition-state theory, at kT/h over the highest in free energy of the top and the two sides, with no tunnelling, diffusion or count of equivalent paths. Where two fragments meet, a constant is per site, and is to be multiplied by both coverages. The adsorbate's atoms vibrate harmonically on a rigid slab, with imaginary modes and those under 50 cm⁻¹ raised to that, which understates the entropy of what is loosely bound. They leave out the layer's own vibrations and the entropy of its arrangements.", "°C": [200, 300, 400], "forward": {"rev-vdW-DF2_zero_point_change_to_the_top_eV": -0.12, "rev-vdW-DF2_prefactor_over_the_top_at_300_°C_per_s": "1.0e+12", "log10_rate_constant_per_s": {"rev-vdW-DF2": [1.4, 3.3, 4.7], "r²SCAN+rVV10": [2.3, 4.0, 5.3], "optB88-vdW": [2.3, 4.1, 5.3], "RPBE": [-2.7, -0.1, 1.8], "range": [5.0, 4.2, 3.5], "range_without_RPBE": [0.9, 0.8, 0.6]}}, "backward": {"rev-vdW-DF2_zero_point_change_to_the_top_eV": 0.01, "rev-vdW-DF2_prefactor_over_the_top_at_300_°C_per_s": "6.4e+13", "log10_rate_constant_per_s": {"rev-vdW-DF2": [-18.8, -13.0, -9.0], "r²SCAN+rVV10": [-21.4, -15.2, -10.8], "optB88-vdW": [-16.8, -11.3, -7.6], "RPBE": [-12.2, -7.6, -4.4], "range": [9.2, 7.6, 6.4], "range_without_RPBE": [4.6, 3.9, 3.2]}}, "from_the_gas": {"about": "Of an ideal gas that is trapped at every collision, and then either leaves or takes this step, on 15 sites a nm². It assumes a free way to where the path begins, which may be a ready hole in the layer, so the real chance may be orders of magnitude lower.", "collisions_per_site_and_s_at_10_Pa": [14000.0, 13000.0, 12000.0], "log10_chance_per_collision_if_the_way_in_is_free": {"rev-vdW-DF2": [-9.8, -8.6, -7.7], "r²SCAN+rVV10": [-8.3, -7.4, -6.7], "optB88-vdW": [-8.0, -7.1, -6.5], "RPBE": [-20.3, -17.3, -15.1], "range": [12.3, 10.2, 8.6], "range_without_RPBE": [1.8, 1.5, 1.2]}}}, "in_rev-vdW-DF2": {"apart": {"CH3OH*": "it lies clear of the slab", "CH3*": "C to 3 Mo", "OH*": "O to 3 Mo"}, "along_the_path": {"before": {"eV_against_the_top_on_the_structures_mesh": -0.6, "parting_C1–O5_Å": 1.47, "bonded": "O to 2 Mo"}, "top": {"eV_against_the_top_on_the_structures_mesh": 0.0, "parting_C1–O5_Å": 2.02, "bonded": "O to 2 Mo"}, "after": {"eV_against_the_top_on_the_structures_mesh": -2.43, "parting_C1–O5_Å": 2.87, "bonded": "C to 2 Mo; H to 1 Mo; O to 2 Mo"}}, "at_the_top": {"bonds_to_the_slab_Å": {"O5–Mo(s)": [2.21, 2.23]}, "own_bonds_Å": {"C1–H2": 1.09, "C1–H3": 1.09, "C1–H4": 1.09, "O5–H6": 0.98}, "bader_charge_e": -0.46, "bader_charges_e": {"C1": -0.02, "H2": 0.05, "H3": 0.03, "H4": 0.02, "O5": -1.05, "H6": 0.52}, "work_function_eV": {"the_layer_alone": 3.34, "with_it": 3.38}, "moment_of_the_cell_μB": 0.49, "wavenumbers_cm-1": "335i 88 121 168 215 316 339 541 607 686 755 884 1351 1371 2977 3127 3186 3450", "to_the_nearest_spectators_Å": ["H6–H(l) 2.02", "H3–H(l) 2.36", "O5–H(l) 2.40"], "structure_Å": "C1 0.00 0.00 3.03; H2 0.97 -0.46 2.89; H3 -0.86 -0.53 2.62; H4 -0.16 0.57 3.95; O5 0.15 1.53 1.72; H6 0.16 2.30 2.33; Mo(s) -1.34 1.85 0.12; Mo(s) 1.44 1.70 -0.08; H(l) -1.32 3.66 2.57; H(l) -0.12 -2.76 2.51; H(l) 2.32 2.19 2.53"}}, "notes": ["CH3OH* is bound differently on the clean face (O to 1 Mo), so the two faces' values are of unlike states.", "Some of the clean face's values are from a cell of another width.", "In RPBE the reactant lies above the free molecule at this structure, so barriers and rates from that state mean little there."], "run_times": ["a search for a fragment's layers with the learned potential PET-MAD (244 atoms): 8,285 s on 16 vCPUs (AMD EPYC).", "anneals by molecular dynamics, and relaxations with a learned potential, and not DFT (164 atoms): 132 s on one shared H100.", "relaxations with a learned potential, and not DFT (164 atoms): 2 s on one shared H100.", "rev-vdW-DF2 relaxation of a slab in our DFT code, 4 runs (164 atoms): 325 to 925 s each on 16 vCPUs (AMD EPYC).", "a run of our DFT code that needed more memory, 2 runs (164 to 170 atoms): 307 to 347 s each on 16 vCPUs (AMD EPYC).", "rev-vdW-DF2 single point on a slab in our DFT code, with a search for lower electronic states, 2 runs (164 to 170 atoms): 299 to 463 s each on 32 vCPUs (AMD EPYC).", "a search for a fragment's poses with the learned potential PET-MAD (106 atoms): 229 s on 16 vCPUs (AMD EPYC).", "a search for a step's saddles with the learned potential PET-MAD, 2 runs (106 to 170 atoms): 2,174 to 5,266 s each on 16 vCPUs (AMD EPYC).", "a search for a fragment's poses among spectators with the learned potential PET-MAD (170 atoms): 1,326 s on 16 vCPUs (Intel Xeon).", "rev-vdW-DF2 search for a saddle and its ends in our DFT code, with the learned potential PET-MAD choosing the steps (170 atoms): 3,616 s on 16 vCPUs (AMD EPYC).", "rev-vdW-DF2 single point on a slab in our DFT code, with a search for lower electronic states, 2 runs (164 atoms): 218 to 1,869 s each on 16 vCPUs (Intel Xeon).", "r²SCAN+rVV10 single point on a slab in our DFT code, with a search for lower electronic states (164 atoms): 633 s on 16 vCPUs (Intel Xeon).", "optB88-vdW single point on a slab in our DFT code, with a search for lower electronic states (164 atoms): 138 s on 16 vCPUs (AMD EPYC).", "RPBE single point on a slab in our DFT code, with a search for lower electronic states (164 atoms): 348 s on 16 vCPUs (Intel Xeon).", "r²SCAN+rVV10 single point on a slab in our DFT code, with a search for lower electronic states (170 atoms): 289 s on 32 vCPUs (AMD EPYC).", "optB88-vdW single point on a slab in our DFT code, with a search for lower electronic states (170 atoms): 228 s on 32 vCPUs (AMD EPYC).", "RPBE single point on a slab in our DFT code, with a search for lower electronic states (170 atoms): 177 s on 32 vCPUs (AMD EPYC).", "rev-vdW-DF2 force constants of an adsorbate by finite differences in our DFT code (170 atoms): 1,260 s on 16 vCPUs (AMD EPYC)."]}